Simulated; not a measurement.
{"formula": "FeP2O7", "space_group": "Cc", "property": "orbital make-up of the electronic states", "method": {"name": "r²SCAN+U (U = 2.5 eV on Fe), with Löwdin's projections of the states", "program": "our DFT code", "known_error": "In our tests on eleven compounds of Cr to Ni, VASP's U, which acts on other orbitals than our DFT code's, gave the d states 1 to 9 points more of the valence edge, in one made the lowest empty state another band's, and moved the d states' centre up by up to 0.4 eV and the anion's p down by up to 0.6 in the five where those were compared, while another choice of orbitals often changes a share by 10 to 60% of itself."}, "notes": ["Our DFT code projects the states on free atoms' orbitals, made orthogonal by Löwdin's method, and our own script averages over energy, so counts and shares are approximate.", "A shell's centre is the mean energy of the middle 80% of its filled states, over all its element's atoms, and its marks are the means around their 10% and 90% points. Its count includes its share of the bonds, so a formally empty shell has one too.", "What a shell has below the lowest energy that is counted, as in the 2s bands of N, O and F, is left out, so its count can be short.", "Energies are from the valence-band top, and states are counted down to −12 eV. A shell may have gaps between its marks, so its centre is a mean and needn't be a level. Weight in a distant band can pull a mark far out, and the centre too.", "The U lowers the filled states of the shell that it acts on and raises the empty ones, so these figures depend on its size.", "The shares of the highest filled and the lowest empty state are means over any states that are degenerate with them. Those within 0.3 eV can differ, since a flatter band nearby can outweigh that state.", "The rest of the states lies in shells that aren't named, such as most elements' outer s, or in no orbital, as between the atoms. Most metals' empty p shells aren't projected on, so their neighbours' counts and shares take in part of that weight.", "The remaining notes are on the crystal's structure and ground state.", "In our tests on oxides, the gap in r²SCAN with a U missed measured ones by 0.5 eV on average, and was about as often too wide as too narrow.", "r²SCAN+U can choose the wrong magnetic order, or give one to a crystal that really has none."], "caution": "The crystal's structure or ground state is in some doubt; see the notes after the results.", "structure": {"cell": {"a": 6.949, "b": 8.19, "c": 9.553, "beta": 108.17}, "sites": [["Fe", "4a", 0, 0.1805, 0], ["P", "4a", 0.1351, 0.4717, 0.2422], ["P", "4a", 0.2423, -0.0022, 0.3084], ["O", "4a", 0.0761, 0.0382, 0.167], ["O", "4a", 0.168, 0.3527, 0.1307], ["O", "4a", 0.1788, 0.1417, 0.8898], ["O", "4a", 0.1147, 0.3618, 0.6637], ["O", "4a", 0.2935, 0.4761, 0.3909], ["O", "4a", 0.318, 0.1442, 0.4058], ["O", "4a", 0.4254, 0.0801, 0.7634]], "relaxed_in": "r²SCAN+U (U = 2.5 eV on Fe)", "starting_structure": "a calculated one from the Alexandria database"}, "values": {"filled_shells": {"Fe 3d": {"electrons_per_atom": 5.6, "centre_eV": -5.57, "lower_mark_eV": -7.6, "upper_mark_eV": -1.8}, "P 3p": {"electrons_per_atom": 1.1, "centre_eV": -5.23, "lower_mark_eV": -9.1, "upper_mark_eV": -2.2}, "O 2p": {"electrons_per_atom": 5.0, "centre_eV": -2.86, "lower_mark_eV": -6.9, "upper_mark_eV": -0.5}}, "shares_within_0.3_eV_of_the_valence_band_top_percent": {"O 2p": 93, "Fe 3d": 5, "the rest": 2}, "shares_within_0.3_eV_of_the_conduction_band_bottom_percent": {"O 2p": 95, "Fe 3d": 2, "P 3p": 1, "the rest": 2}, "shares_of_the_highest_filled_state_percent": {"O 2p": 88, "Fe 3d": 9, "the rest": 2}, "shares_of_the_lowest_empty_state_percent": {"O 2p": 96, "P 3p": 1, "Fe 3d": 1, "the rest": 2}}, "ground_state": {"method": "r²SCAN+U", "program": "our DFT code", "energy_above_hull_meV_per_atom": 139, "magnetic_order": "antiferromagnetic"}, "notes_on_the_results": {"notes": ["The remaining notes are on the crystal's structure and ground state.", "The crystal's relaxation moved far from the starting structure.", "Another structure of this formula, one from the Materials Project in space group P2_1/c, lies 41 meV per atom below the crystal."]}, "run_times": {"this_property": ["Our DFT code, r²SCAN+U single point with density of states (40 atoms, 80 k-points, 378-point k-mesh for the density of states, spin-polarised): 13 min on 16 vCPUs (Intel Xeon)."]}}